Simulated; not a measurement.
{"formula": "ScHf2Zr3N6", "space_group": "C2/m", "property": "orbital make-up of the electronic states", "method": {"name": "r²SCAN, with Löwdin's projections of the states", "program": "our DFT code", "known_error": "In our tests on 61 crystals, our DFT code and VASP agreed within 0.05 eV on a centre and 1 point on a share nine times in ten, but another choice of orbitals often changes a share by 10 to 60% of itself, and typically moves a centre by 0.1 eV, or by 0.3 for an early metal's d and 0.7 for a metal's p."}, "notes": ["Our DFT code projects the states on free atoms' orbitals, made orthogonal by Löwdin's method, and our own script averages over energy, so counts and shares are approximate.", "A shell's centre is the mean energy of the middle 80% of its filled states, over all its element's atoms, and its marks are the means around their 10% and 90% points. Its count includes its share of the bonds, so a formally empty shell has one too.", "What a shell has below the lowest energy that is counted, as in the 2s bands of N, O and F, is left out, so its count can be short.", "Energies are from the Fermi level, and states are counted down to −12 eV. A shell may have gaps between its marks, so its centre is a mean and needn't be a level. Weight in a distant band can pull a mark far out, and the centre too.", "Densities of states are of both spins, and are converged to about 5%, except beside narrow peaks and in dips. Those at the Fermi level are averaged over about 0.1 eV, so beside a steep edge they take in its tail.", "The rest of the states lies in shells that aren't named, such as most elements' outer s, or in no orbital, as between the atoms. Most metals' empty p shells aren't projected on, so their neighbours' counts and shares take in part of that weight.", "The d shell of Sc is wide enough to take in part of the neighbours' states, so its weight in the filled states and at the Fermi level can be too high.", "These states are calculated without spin–orbit coupling, which would split Hf 5d."], "structure": {"cell": {"a": 5.562, "b": 9.629, "c": 5.593, "beta": 109.36}, "sites": [["Sc", "2a", 0, 0, 0], ["Hf", "4g", 0, 0.3337, 0], ["Zr", "2d", 0, 0.5, 0.5], ["Zr", "4h", 0, 0.1635, 0.5], ["N", "4i", 0.2542, 0, 0.7616], ["N", "8j", 0.2478, 0.1675, 0.2422]], "relaxed_in": "r²SCAN", "starting_structure": "a calculated one from the Alexandria database"}, "values": {"filled_shells": {"Sc 3d": {"electrons_per_atom": 1.5, "centre_eV": -4.33, "lower_mark_eV": -6.6, "upper_mark_eV": -0.7}, "Hf 5d": {"electrons_per_atom": 2.3, "centre_eV": -4.82, "lower_mark_eV": -7.0, "upper_mark_eV": -0.8}, "Zr 4d": {"electrons_per_atom": 2.5, "centre_eV": -4.15, "lower_mark_eV": -6.8, "upper_mark_eV": -0.5}, "N 2p": {"electrons_per_atom": 4.2, "centre_eV": -5.31, "lower_mark_eV": -6.9, "upper_mark_eV": -3.7}}, "states_at_the_fermi_level_per_eV_per_atom": 0.27, "mean_states_per_eV_per_atom_in_ranges_from_the_fermi_level": {"−1.5 to 0 eV": 0.21, "−0.3 to 0 eV": 0.27, "0 to 0.3 eV": 0.28, "0 to 1.5 eV": 0.34}, "shares_at_the_fermi_level_percent": {"Zr 4d": 54, "Hf 5d": 18, "N 2p": 17, "Sc 3d": 8, "the rest": 3}, "states_at_the_fermi_level_per_eV_per_atom_of_its_element": {"Sc 3d": 0.26, "Hf 5d": 0.3, "Zr 4d": 0.58, "N 2p": 0.091}}, "ground_state": {"method": "r²SCAN", "program": "our DFT code", "energy_above_hull_meV_per_atom": 23, "magnetic_order": "none"}, "notes_on_the_results": {"notes": ["Within 1.5 eV of the Fermi level the density of states, per eV and atom and averaged over about 0.1 eV, is highest (0.40) at the upper end of that range. Within 1.5 eV of the Fermi level it is lowest (0.13) at the lower end of that range."]}, "run_times": {"this_property": ["Our DFT code, r²SCAN single point with density of states (12 atoms, 448 k-points, 2,548-point k-mesh for the density of states): 48 s on 16 vCPUs (AMD EPYC)."]}}